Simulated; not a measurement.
{"formula": "NaLiZn2F8", "space_group": "C2/m", "property": "magnetic ground state among collinear orders", "method": {"name": "r²SCAN", "program": "dft", "known_error": "On insulators without a U in our tests, it told rightly whether a magnet has a net moment or is an antiferromagnet in 124 of 135, missed measured ordered moments by 0.4 μB on average, and gave an order to 9 of 22 that really have none. Its competing phases and elements may have used any of our builds. Put on one zero, their energies agreed within 0.13 meV per atom in nine of ten, but about one magnetic run in fifty ended in another state."}, "notes": ["The moments are spins alone, and a site's is that within a sphere whose radius is about 0.4 of its atom's shortest bond.", "A label such as F1 counts that element's sites, in the structure's order."], "caution": "Some of these results are doubtful; see the notes after them.", "values": {"magnetic_order": "antiferromagnetic", "kind_of_order_is_decided_in_this_method": true, "net_moment_μB_per_formula_unit": 0.0, "site_moments_μB": {"Zn": [0.3, -0.3], "F1": [0.18, -0.18], "F2": [0.15, -0.15], "F3": [0.16, -0.16]}, "list_of_orders": [{"order": "the ground state's order (spins opposed in none of the Zn–Zn pairs at 3.09 Å, none at 3.25 Å and half at 4.72 Å)", "energy_meV_per_magnetic_atom": -9.1}, {"order": "spins opposed in all of the Zn–Zn pairs at 3.09 Å, none at 3.25 Å and half at 4.72 Å", "energy_meV_per_magnetic_atom": -7.7}, {"order": "spins opposed in none of the Zn–Zn pairs at 3.09 Å, all at 3.25 Å and half at 4.72 Å", "energy_meV_per_magnetic_atom": -7.1}, {"order": "spins opposed in all of the Zn–Zn pairs at 3.09 Å, all at 3.25 Å and half at 4.72 Å", "energy_meV_per_magnetic_atom": -6.2}, {"order": "parallel spins", "energy_meV_per_magnetic_atom": 0}]}, "structure": {"cell": {"a": 6.934, "b": 6.387, "c": 6.342, "beta": 95}, "sites": [["Na", "2a", 0, 0, 0], ["Li", "2c", 0, 0, 0.5], ["Zn", "4i", 0.4976, 0, 0.7431], ["F", "4i", 0.309, 0, 0.5133], ["F", "4i", 0.3228, 0, 0.0175], ["F", "8j", 0.0017, 0.213, 0.7308]], "relaxed_in": "r²SCAN", "starting_structure": "a calculated one from the Alexandria database"}, "ground_state": {"method": "r²SCAN", "program": "dft", "energy_above_hull_meV_per_atom": 46}, "notes_on_the_results": {"notes": ["By their coarse meshes of k-points, the list's energies can be several meV off.", "Spins are parallel out to 3.26 Å, and opposed in half of the Zn–Zn pairs at 4.71 Å and in half at 5.45 Å. The spins form alternating (110) layers, 4.7 Å apart.", "This is the lowest state found from 13 collinear starts. The list's distances and energies, per Zn, are from rougher runs with fewer k-points, on the structure relaxed from parallel spins. With the two compared states relaxed and with the full k-points, this state lies 9.4 meV per Zn below parallel spins. The list leaves out further states, from −2.6 up.", "In its magnetic order, a distortion shifts atoms by up to 0.02 Å, which is averaged out in the structure that is given.", "Where a spin is spread over several atoms, as here, the gap in r²SCAN was typically about half of HSE06's in our tests."]}}